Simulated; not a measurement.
{"series": "Responses to fields and strains: Fluorite oxides with 3 Ti on cation sites, in a cell of 32 formula units, stress-free", "what_changes": "the host", "about": "These values are gathered from the members' own records, and the series may have further members that aren't given here. A pair of members is compared in the methods that have both. The methods disagree on it if two put it in opposite orders, each by more than any stated margin, and it's otherwise too close to tell if one is within that margin. Signs are counted likewise. A percentage is null where the mean size is within the margin. Agreement between methods doesn't show that they're right.", "quantities": [{"quantity": "the polar phase's mean static permittivity", "methods_and_checks": ["DFT, for one domain at 0 K, from structures that the learned potential PET-MAD proposed. Each functional has its own relaxations. Against measurements, the static permittivity of stress-free cells in r²SCAN+rVV10 had errors of −31 to +145% (8 values) in HfO2 and its alloys and −11 to +27% (6 values) in ZrO2 and its alloys."], "members": [{"member": "Hf0.5Zr0.5O2", "r²SCAN+rVV10": 27.0, "r²SCAN": 27.3, "PBEsol": 28.7, "LDA": 26.1, "HSE06": 26.1}, {"member": "HfO2", "r²SCAN+rVV10": 24.6, "r²SCAN": 25.6, "PBEsol": 26.2, "LDA": 24.0, "HSE06": 24.3}, {"member": "ZrO2", "r²SCAN+rVV10": 29.2, "r²SCAN": 29.4, "PBEsol": 31.1, "LDA": 28.3, "HSE06": 28.2}], "agreement": {"margin": 0.3, "all methods": {"on_each_member's_sign": {"agree": 3, "disagree": 0}, "on_each_pair's_order": {"agree": 3, "disagree": 0}}, "r²SCAN against r²SCAN+rVV10": {"on_each_member's_sign": {"agree": 3, "disagree": 0}, "on_each_pair's_order": {"agree": 3, "disagree": 0}, "mean_difference": 0.5, "mean_absolute_difference_as_percent_of_the_mean_size": 1.9, "mean_absolute_difference_in_changes_between_members_as_percent_of_their_mean_size": 17.4}, "PBEsol against r²SCAN+rVV10": {"on_each_member's_sign": {"agree": 3, "disagree": 0}, "on_each_pair's_order": {"agree": 3, "disagree": 0}, "mean_difference": 1.73, "mean_absolute_difference_as_percent_of_the_mean_size": 6.4, "mean_absolute_difference_in_changes_between_members_as_percent_of_their_mean_size": 6.5}, "LDA against r²SCAN+rVV10": {"on_each_member's_sign": {"agree": 3, "disagree": 0}, "on_each_pair's_order": {"agree": 3, "disagree": 0}, "mean_difference": -0.8, "mean_absolute_difference_as_percent_of_the_mean_size": 3.0, "mean_absolute_difference_in_changes_between_members_as_percent_of_their_mean_size": 6.5}, "HSE06 against r²SCAN+rVV10": {"on_each_member's_sign": {"agree": 3, "disagree": 0}, "on_each_pair's_order": {"agree": 3, "disagree": 0}, "mean_difference": -0.733, "mean_absolute_difference_as_percent_of_the_mean_size": 2.7, "mean_absolute_difference_in_changes_between_members_as_percent_of_their_mean_size": 15.2}}}, {"quantity": "the polar phase's e33, in C/m²", "methods_and_checks": ["DFT, for one domain at 0 K, from structures that the learned potential PET-MAD proposed. Each functional has its own relaxations. Signs are for an axis along the polarisation, as counted from the fluorite structure. This quantity wasn't checked against measurements in HfO2 or ZrO2."], "members": [{"member": "Hf0.5Zr0.5O2", "r²SCAN+rVV10": -2.42, "r²SCAN": -1.95, "PBEsol": -2.31, "LDA": -2.13, "HSE06": -1.73}, {"member": "HfO2", "r²SCAN+rVV10": -2.06, "r²SCAN": -2.06, "PBEsol": -1.99, "LDA": -1.75, "HSE06": -1.8}, {"member": "ZrO2", "r²SCAN+rVV10": -2.58, "r²SCAN": -1.96, "PBEsol": -2.61, "LDA": -2.51, "HSE06": -1.72}], "agreement": {"margin": 0.015, "all methods": {"on_each_member's_sign": {"agree": 3, "disagree": 0}, "on_each_pair's_order": {"agree": 0, "disagree": 2, "too_close_to_tell": 1}}, "r²SCAN against r²SCAN+rVV10": {"on_each_member's_sign": {"agree": 3, "disagree": 0}, "on_each_pair's_order": {"agree": 0, "disagree": 2, "too_close_to_tell": 1}, "mean_difference": 0.363, "mean_absolute_difference_as_percent_of_the_mean_size": 15.4, "mean_absolute_difference_in_changes_between_members_as_percent_of_their_mean_size": 119.2}, "PBEsol against r²SCAN+rVV10": {"on_each_member's_sign": {"agree": 3, "disagree": 0}, "on_each_pair's_order": {"agree": 3, "disagree": 0}, "mean_difference": 0.05, "mean_absolute_difference_as_percent_of_the_mean_size": 3.0, "mean_absolute_difference_in_changes_between_members_as_percent_of_their_mean_size": 26.9}, "LDA against r²SCAN+rVV10": {"on_each_member's_sign": {"agree": 3, "disagree": 0}, "on_each_pair's_order": {"agree": 3, "disagree": 0}, "mean_difference": 0.223, "mean_absolute_difference_as_percent_of_the_mean_size": 9.5, "mean_absolute_difference_in_changes_between_members_as_percent_of_their_mean_size": 46.2}, "HSE06 against r²SCAN+rVV10": {"on_each_member's_sign": {"agree": 3, "disagree": 0}, "on_each_pair's_order": {"agree": 0, "disagree": 2, "too_close_to_tell": 1}, "mean_difference": 0.603, "mean_absolute_difference_as_percent_of_the_mean_size": 25.6, "mean_absolute_difference_in_changes_between_members_as_percent_of_their_mean_size": 115.4}}}, {"quantity": "the polar phase's d33 with its plane clamped, in pm/V", "methods_and_checks": ["DFT, for one domain at 0 K, from structures that the learned potential PET-MAD proposed. Each functional has its own relaxations. Signs are for an axis along the polarisation, as counted from the fluorite structure. This quantity wasn't checked against measurements in HfO2 or ZrO2."], "members": [{"member": "Hf0.5Zr0.5O2", "r²SCAN+rVV10": -6.8, "r²SCAN": -5.28, "PBEsol": -6.77, "LDA": -5.83, "HSE06": -4.5}, {"member": "HfO2", "r²SCAN+rVV10": -5.49, "r²SCAN": -5.58, "PBEsol": -5.57, "LDA": -4.49, "HSE06": -4.71}, {"member": "ZrO2", "r²SCAN+rVV10": -7.63, "r²SCAN": -5.47, "PBEsol": -8.13, "LDA": -7.35, "HSE06": -4.51}], "agreement": {"margin": 0.05, "all methods": {"on_each_member's_sign": {"agree": 3, "disagree": 0}, "on_each_pair's_order": {"agree": 0, "disagree": 2, "too_close_to_tell": 1}}, "r²SCAN against r²SCAN+rVV10": {"on_each_member's_sign": {"agree": 3, "disagree": 0}, "on_each_pair's_order": {"agree": 1, "disagree": 2}, "mean_difference": 1.2, "mean_absolute_difference_as_percent_of_the_mean_size": 18.9, "mean_absolute_difference_in_changes_between_members_as_percent_of_their_mean_size": 105.1}, "PBEsol against r²SCAN+rVV10": {"on_each_member's_sign": {"agree": 3, "disagree": 0}, "on_each_pair's_order": {"agree": 3, "disagree": 0}, "mean_difference": -0.183, "mean_absolute_difference_as_percent_of_the_mean_size": 3.1, "mean_absolute_difference_in_changes_between_members_as_percent_of_their_mean_size": 24.8}, "LDA against r²SCAN+rVV10": {"on_each_member's_sign": {"agree": 3, "disagree": 0}, "on_each_pair's_order": {"agree": 3, "disagree": 0}, "mean_difference": 0.75, "mean_absolute_difference_as_percent_of_the_mean_size": 11.3, "mean_absolute_difference_in_changes_between_members_as_percent_of_their_mean_size": 33.6}, "HSE06 against r²SCAN+rVV10": {"on_each_member's_sign": {"agree": 3, "disagree": 0}, "on_each_pair's_order": {"agree": 0, "disagree": 2, "too_close_to_tell": 1}, "mean_difference": 2.07, "mean_absolute_difference_as_percent_of_the_mean_size": 31.1, "mean_absolute_difference_in_changes_between_members_as_percent_of_their_mean_size": 109.3}}}, {"quantity": "the tetragonal phase's mean static permittivity", "methods_and_checks": ["DFT, for one domain at 0 K, from structures that the learned potential PET-MAD proposed. Each functional has its own relaxations. Against measurements, the static permittivity of stress-free cells in r²SCAN+rVV10 had errors of −31 to +145% (8 values) in HfO2 and its alloys and −11 to +27% (6 values) in ZrO2 and its alloys."], "members": [{"member": "Hf0.5Zr0.5O2", "note": "In r²SCAN+rVV10, r²SCAN, PBEsol and HSE06 the tetragonal cell has distorted with the cell's own period, and only 52 to 72% of the Hf and Zr that could have eight bonds keep them. That can halve its permittivity.", "r²SCAN+rVV10": 44.8, "r²SCAN": 42.1, "PBEsol": 36.3, "LDA": 46.6, "HSE06": 52.7}, {"member": "HfO2", "note": "In every method the tetragonal cell has distorted with the cell's own period, and only 45 to 69% of the Hf and Zr that could have eight bonds keep them. That can halve its permittivity. In r²SCAN+rVV10 the tetragonal cell would deform if it were wholly free, so its permittivity is only that of a held cell. The other methods weren't tested for that. The tetragonal phase's ions don't respond linearly to fields of ±1 MV/cm in r²SCAN+rVV10, so its linear values may hold only for much smaller ones.", "PBEsol": 48.0, "HSE06": 46.1}, {"member": "ZrO2", "note": "Its own record lists a doubt. In r²SCAN+rVV10 the tetragonal cell would deform if it were wholly free, so its permittivity is only that of a held cell. The other methods weren't tested for that.", "PBEsol": 55.5, "LDA": 41.4, "HSE06": 51.3}]}, {"quantity": "the monoclinic phase's mean static permittivity", "methods_and_checks": ["DFT, for one domain at 0 K, from structures that the learned potential PET-MAD proposed. Each functional has its own relaxations. Against measurements, the static permittivity of stress-free cells in r²SCAN+rVV10 had errors of −31 to +145% (8 values) in HfO2 and its alloys and −11 to +27% (6 values) in ZrO2 and its alloys."], "members": [{"member": "Hf0.5Zr0.5O2", "r²SCAN+rVV10": 20.2, "r²SCAN": 20.5, "PBEsol": 21.0, "LDA": 20.0, "HSE06": 20.1}, {"member": "HfO2", "r²SCAN+rVV10": 19.0, "r²SCAN": 19.4, "PBEsol": 19.9, "LDA": 19.0, "HSE06": 18.9}, {"member": "ZrO2", "r²SCAN+rVV10": 21.4, "r²SCAN": 21.8, "PBEsol": 22.1, "LDA": 21.0, "HSE06": 21.2}], "agreement": {"margin": 0.2, "all methods": {"on_each_member's_sign": {"agree": 3, "disagree": 0}, "on_each_pair's_order": {"agree": 3, "disagree": 0}}, "r²SCAN against r²SCAN+rVV10": {"on_each_member's_sign": {"agree": 3, "disagree": 0}, "on_each_pair's_order": {"agree": 3, "disagree": 0}, "mean_difference": 0.367, "mean_absolute_difference_as_percent_of_the_mean_size": 1.8, "mean_absolute_difference_in_changes_between_members_as_percent_of_their_mean_size": 4.2}, "PBEsol against r²SCAN+rVV10": {"on_each_member's_sign": {"agree": 3, "disagree": 0}, "on_each_pair's_order": {"agree": 3, "disagree": 0}, "mean_difference": 0.8, "mean_absolute_difference_as_percent_of_the_mean_size": 4.0, "mean_absolute_difference_in_changes_between_members_as_percent_of_their_mean_size": 8.3}, "LDA against r²SCAN+rVV10": {"on_each_member's_sign": {"agree": 3, "disagree": 0}, "on_each_pair's_order": {"agree": 3, "disagree": 0}, "mean_difference": -0.2, "mean_absolute_difference_as_percent_of_the_mean_size": 1.0, "mean_absolute_difference_in_changes_between_members_as_percent_of_their_mean_size": 16.7}, "HSE06 against r²SCAN+rVV10": {"on_each_member's_sign": {"agree": 3, "disagree": 0}, "on_each_pair's_order": {"agree": 3, "disagree": 0}, "mean_difference": -0.133, "mean_absolute_difference_as_percent_of_the_mean_size": 0.7, "mean_absolute_difference_in_changes_between_members_as_percent_of_their_mean_size": 4.2}}}]}